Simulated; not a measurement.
{"formula": "BaCuScSeS2", "space_group": "Cmcm", "property": "surface energy and band edges", "of": {"face": "(1 3 0)", "termination": "Cu, with Ba at 0.39 Å beneath it as cut"}, "method": {"name": "r²SCAN on a slab, with HSE06 for the band edges that are marked so", "program": "dft", "known_error": "In our tests on ten faces, ionisation energies were on average 0.4 eV off in HSE06 and 0.8 in r²SCAN, and up to 1.1 and 1.7 too low (MgO), and seven faces' affinities 0.3 and 0.4 eV off on average, and up to 0.9 and 1.2; the surface energy is untested."}, "notes": ["The cut breaks 4.4 Ba–S (3.23 Å), 4.4 Sc–S (2.66 Å), 2.2 Ba–Se (3.21 Å) and 2.2 Cu–Se (2.44 Å) bonds per nm², besides 4.4 Cu–Sc (3.23 Å) contacts, for the two new faces together.", "The slab is bare and stoichiometric. A learned potential (PET-OMat) chose its cut and starting positions, from which r²SCAN relaxed it, with its middle held. A reconstruction may have been missed.", "The remaining notes are on the crystal's structure and ground state.", "r²SCAN puts Cu's and Ag's filled d levels too high, so such a compound's gap is typically 0.6 to 1.1 eV too narrow, and can close."], "structure": {"cell": {"a": 3.945, "b": 13.688, "c": 10.054}, "sites": [["Ba", "4c", 0, 0.2446, 0.25], ["Cu", "4c", 0, 0.5342, 0.25], ["Sc", "4a", 0, 0, 0], ["Se", "4c", 0, 0.9292, 0.25], ["S", "8f", 0, 0.3768, 0.5571]], "relaxed_in": "r²SCAN", "starting_structure": "a calculated one from the Open Quantum Materials Database", "slab": {"atoms": 72, "thickness_A": 17.9, "surface_cell": {"a": 9.05, "b": 10.05, "gamma": 90.0}}}, "values": {"surface_energy_J_per_m2": 0.43, "ionisation_energy_eV": 3.78, "electron_affinity_eV": 2.81, "ionisation_energy_hse06_eV": 4.21, "electron_affinity_hse06_eV": 2.6, "gap_at_face_eV": 0.97, "tensile_surface_stress_averaged_over_directions_N_per_m": 0.9, "outer_atoms_move_out_from_slab_middle_A": {"Cu": -0.45}}, "ground_state": {"method": "r²SCAN", "program": "dft", "energy_above_hull_meV_per_atom": 27, "magnetic_order": "none"}, "run_times": {"this_property": ["The learned potential PET-OMat, first guess at the structure, which DFT may not use (12 atoms): 13 s on 4 vCPUs (AMD EPYC).", "The learned potential PET-OMat, screening and relaxations of candidate slabs, 3 runs (at most 128 atoms): from 54 s (1 face) to 4.2 min (13 faces) on 16 vCPUs, summing to 6.2 min.", "r²SCAN relaxation in a fixed cell, 6 runs (cell with vacuum): from 30 s (48 atoms, 9 k-points, 5 steps) to 96 s (60 atoms, 12 k-points, 5 steps) on 16 vCPUs, summing to 6.1 min.", "r²SCAN single point, 8 runs (cell with vacuum): from 16 s (48 atoms, 4 k-points) to 2.4 min (72 atoms, 12 k-points) on 16 vCPUs, summing to 6.8 min.", "r²SCAN single point, 4 runs: from 14 s to 26 s (both of those: 12 atoms, 144 k-points) on 4 vCPUs (AMD EPYC), summing to 76 s.", "r²SCAN single point with band energies, 3 runs (cell with vacuum): from 79 s (72 atoms, 12 k-points, bands at 12 k-points) to 3.4 min (60 atoms, 16 k-points, bands at 21 k-points) on 16 vCPUs, summing to 7.4 min.", "r²SCAN single point with band energies, 2 runs (12 atoms, bands at 1 k-point): 9 s (81 k-points) and 9 s (96 k-points) on 4 vCPUs (AMD EPYC).", "HSE06 single point with band energies (12 atoms, 81 k-points, bands at 1 k-point): 19 s on 16 vCPUs (AMD EPYC).", "HSE06 single point, 3 runs (cell with vacuum): from 83 s (36 atoms, 5 k-points) to 5.2 min (72 atoms, 4 k-points) on 16 vCPUs, summing to 8.9 min.", "Together these used 9.7 vCPU-hours.", "These runs were for 3 cuts of its faces together."]}}